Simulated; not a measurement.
{"formula": "Sr3B2N4", "space_group": "Pm-3m", "property": "orbital make-up of the electronic states", "method": {"name": "r²SCAN, with Löwdin's projections of the states", "program": "our DFT code", "known_error": "In our tests on 61 crystals, our DFT code and VASP agreed within 0.05 eV on a centre and 1 point on a share nine times in ten, but another choice of orbitals often changes a share by 10 to 60% of itself, and typically moves a centre by 0.1 eV, or by 0.3 for an early metal's d and 0.7 for a metal's p."}, "notes": ["Our DFT code projects the states on free atoms' orbitals, made orthogonal by Löwdin's method, and our own script averages over energy, so counts and shares are approximate.", "A shell's centre is the mean energy of the middle 80% of its filled states, over all its element's atoms, and its marks are the means around their 10% and 90% points. Its count includes its share of the bonds, so a formally empty shell has one too.", "What a shell has below the lowest energy that is counted, as in the 2s bands of N, O and F, is left out, so its count can be short.", "Energies are from the valence-band top, and states are counted down to −12 eV. A shell may have gaps between its marks, so its centre is a mean and needn't be a level. Weight in a distant band can pull a mark far out, and the centre too.", "The shares of the highest filled and the lowest empty state are means over any states that are degenerate with them. Those within 0.3 eV can differ, since a flatter band nearby can outweigh that state.", "The empty d shell of Sr is projected on for the shares, and not for the counts.", "The d shell of Sr is wide enough to take in part of the neighbours' states, so its weight in the filled states can be too high.", "The remaining notes are on the crystal's structure and ground state.", "The gap in r²SCAN is typically 20 to 30% too narrow, by our tests."], "caution": "Some of these results are doubtful; see the notes after them.", "structure": {"cell": {"a": 7.635}, "sites": [["Sr", "1a", 0, 0, 0], ["Sr", "8g", 0.263, 0.263, 0.263], ["B", "3c", 0, 0.5, 0.5], ["B", "3d", 0.5, 0, 0], ["N", "6e", 0.325, 0, 0], ["N", "6f", 0.1753, 0.5, 0.5]], "relaxed_in": "r²SCAN", "starting_structure": "a calculated one from the Materials Project"}, "values": {"filled_shells": {"B 2p": {"electrons_per_atom": 1.5, "centre_eV": -3.05, "lower_mark_eV": -3.7, "upper_mark_eV": -2.5}, "N 2p": {"electrons_per_atom": 4.4, "centre_eV": -2.14, "lower_mark_eV": -3.8, "upper_mark_eV": -0.5}}, "shares_within_0.3_eV_of_the_valence_band_top_percent": {"N 2p": 92, "Sr 4d": 5, "the rest": 3}, "shares_within_0.3_eV_of_the_conduction_band_bottom_percent": {"Sr 4d": 20, "N 2p": 7, "the rest": 73}, "shares_of_the_highest_filled_state_percent": {"N 2p": 97, "the rest": 3}, "shares_of_the_lowest_empty_state_percent": {"Sr 4d": 19, "N 2p": 5, "the rest": 76}}, "ground_state": {"method": "r²SCAN", "program": "our DFT code", "energy_above_hull_meV_per_atom": 7, "magnetic_order": "none"}, "notes_on_the_results": {"notes": ["The rest of the states lies in shells that aren't named, such as most elements' outer s, or in no orbital, as between the atoms. At the conduction-band bottom it is so large that the named shells are a poor description. Most metals' empty p shells aren't projected on, so their neighbours' counts and shares take in part of that weight.", "The remaining notes are on the crystal's structure and ground state.", "The crystal lies 7 meV per atom above another structure of this formula, one from OQMD in space group P2_12_12_1."]}, "run_times": {"this_property": ["Our DFT code, r²SCAN single point with density of states, 2 runs (27 atoms, 4×4×4 k-mesh, 8×8×8 k-mesh for the density of states): 17 to 21 s each on 16 vCPUs (AMD EPYC).", "Of these, the runs added for the analysis of the shells (methods run: r²SCAN) used 4.5 vCPU-minutes.", "Of these, the runs added for the analysis of the band edges (methods run: r²SCAN) used 5.6 vCPU-minutes.", "A calculation may also rest on runs that weren't added for it."]}}